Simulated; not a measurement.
{"formula": "Cs2RbGaBr4", "space_group": "Imma", "property": "refractive index and optical absorption", "method": {"name": "r²SCAN+rVV10 by independent particles, moved to HSE06's gap, without excitons, local fields, phonons or spin–orbit coupling", "program": "dft", "known_error": "In our tests on 54 crystals with direct gaps over 1.2 eV, it missed the refractive index measured below the gap by 3% on average, while Abbe numbers were about a quarter too high, and absorption near the edge was often only half the measured."}, "notes": ["The onsets rest on HSE06's gap, which is too narrow in such halides, and leave out excitons, which lower a real edge and so take back part of that error. In our tests on five, that gap lay from 1.5 eV under the measured edge of absorption to 0.3 above it.", "Coordinates of k are in the reciprocal axes of the conventional cell.", "The remaining notes are on the crystal's structure and ground state.", "The gap of a halide in r²SCAN+rVV10 is typically 25 to 35% too narrow, by our tests."], "values": {"refractive_index_at_long_wavelengths": 1.77, "electronic_permittivity": 3.12, "refractive_index_at_589_nm": 1.81, "refractive_index_at_589_nm_by_polarisation": {"along a": 1.8, "along b": 1.82, "along c": 1.82}, "birefringence_at_long_wavelengths": 0.016, "birefringence_at_589_nm": 0.018, "abbe_number": 22, "onset_of_direct_absorption_at_1_per_μm_eV": 4.37, "onset_above_band_gap_eV": 0.21, "onset_of_direct_absorption_at_10_per_μm_eV": 4.98, "direct_absorption_at_589_nm_per_μm": 0, "efficiency_of_an_ideal_solar_cell_0.5_μm_thick_by_direct_absorption_percent": 0.0}, "structure": {"cell": {"a": 9.696, "b": 9.755, "c": 13.728}, "sites": [["Cs", "4a", 0, 0, 0], ["Cs", "4c", 0.25, 0.25, 0.25], ["Rb", "4d", 0.25, 0.25, 0.75], ["Ga", "4b", 0, 0, 0.5], ["Br", "8h", 0, 0.0111, 0.7345], ["Br", "8i", 0.2236, 0.25, 0.5053]], "relaxed_in": "r²SCAN+rVV10", "starting_structure": "a calculated one from the Alexandria database"}, "ground_state": {"method": "r²SCAN+rVV10", "program": "dft", "energy_above_hull_meV_per_atom": 117, "magnetic_order": "none"}, "notes_on_the_results": {"notes": ["Every transition is moved up by 0.58 eV, which makes the least direct gap 4.16 eV, as in HSE06. That is also its band gap.", "The transition across r²SCAN+rVV10's least direct gap, at the zone-boundary point k = (0.5, 0, 0.5), is forbidden or nearly so: its Kane energy 2|p|²/m is under 0.01 eV. The first transition at that point whose mean Kane energy is 1 eV or more lies 0.19 eV higher.", "Some polarisation reaches 1 per μm at 4.34 eV, and at 4.66 eV all of them do, a spread of 0.32 eV. By axis, it is first reached at 4.34 eV along a, 4.66 eV along b and 4.61 eV along c.", "Up to 11 eV, the mean ε₂, smoothed by 0.1 eV, has peaks of 3.3 at 5.3 eV, 5.5 at 6.3 eV and 3.5 at 9.9 eV."]}, "run_times": {"this_property": ["HSE06 single point with band energies (16 atoms, 2×2×2 k-mesh, bands at 2 k-points): 20 s on 16 vCPUs (Intel Xeon).", "r²SCAN+rVV10 single point with independent-particle optics (16 atoms, 3×3×3 k-mesh, 176 bands, k·p interpolation between the k-points): 1.8 min on 4 vCPUs (Intel Xeon).", "r²SCAN+rVV10 single point with independent-particle optics (16 atoms, 3×3×3 k-mesh, 1 k-point for the optics, 49 empty bands): 51 s on 4 vCPUs (Intel Xeon).", "Together these used 16 vCPU-minutes."]}}